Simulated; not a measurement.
{"formula": "WO(P2O7)", "space_group": "C2/m", "property": "point defect", "of": {"defect": "N on O's site", "site": ["O", "4i", 0.3733, 0, 0.1872]}, "method": {"name": "r²SCAN+rVV10 supercell at one k-point, searched from several starting structures in PBEsol, corrected for its size, and set against HSE06's band edges", "program": "VASP 6.6.1, with our DFT code for the band edges and the permittivity, and pydefect 0.10.1 for the correction", "known_error": "Twenty-four acceptors' levels were 0.26 eV from measured ones on average, and mostly too deep; formation energies were 0.5 eV off for Schottky and Frenkel pairs, nearly all in halides, and a like calculation of neutral oxygen vacancies was 0.8 eV off."}, "notes": ["Charges from +1 to −1 were calculated, in a supercell of 88 atoms whose images lie 9.5 Å apart. There, at one mean-value k-point, away from Γ, VASP relaxed twelve defect structures with PBEsol, and then, with r²SCAN+rVV10, the best at each charge that the defect held. A relaxation stops, often at its first step in the second functional, once it is predicted to gain under 4 meV more in the first or 8 meV in the second, and that gain is counted. One that runs out of steps may have up to 50 meV left. The size correction (after Kumagai and Oba) uses a static permittivity of 4.6 to 14.0 by axis. Of three sites it is on the one that is lowest at a charge of −1, by 0.12 and 0.87 eV in PBEsol. Its other charges were started only there, and on another site its levels may differ. Of the six sites that O has, only three were calculated.", "N₂ and O₂ are taken as no richer than at 1000 K and 1 bar, and all else is at 0 K.", "The remaining notes are on the crystal's structure and ground state.", "The gap in r²SCAN+rVV10 is typically 20 to 30% too narrow, by our tests."], "caution": "Some of these results are doubtful; see the notes after them.", "values": {"host_band_gap_eV": 3.59, "stable_charges": [1, 0, -1], "transition_levels": [{"charges": "+1/0", "above_valence_band_eV": 0.79, "below_conduction_band_eV": 2.8}, {"charges": "0/-1", "above_valence_band_eV": 1.7, "below_conduction_band_eV": 1.89}], "formation_energy_with_fermi_level_at_valence_band_top_eV": {"+1": 1.94, "0": 2.73, "-1": 4.43}, "formation_energy_with_fermi_level_in_mid_gap_eV": 2.63, "growth_for_these_energies": {"favours_the_defect": "most", "chemical_potentials_from_elements_at_0_K_eV": {"N": -1.03, "O": -2.86}, "in_equilibrium_with": ["N₂ gas at 1000 K and 1 bar", "solid P₂O₅ from the Materials Project", "solid WPO₅ from the Materials Project"]}, "unpaired_electrons": {"+1": 2, "0": 1, "-1": 0}, "capture_of_a_carrier": {"charge_before": 0, "captures": "electron", "zero_phonon_line_eV": 1.89, "relaxation_energy_eV": 1.12, "mean_phonon_energy_meV": 87, "huang_rhys_factor": 12.8, "classical_barrier_to_nonradiative_capture_eV": 0.14, "emission_peak_if_radiative_eV": 0.78, "emission_width_at_300_K_eV": 0.76}}, "structure": {"cell": {"a": 15.392, "b": 5.148, "c": 6.901, "beta": 102.55}, "sites": [["W", "4i", 0.0996, 0, 0.2943], ["P", "4i", 0.3365, 0, 0.9531], ["P", "4i", 0.3406, 0, 0.3866], ["O", "4i", 0.0126, 0, 0.7554], ["O", "4i", 0.2424, 0, 0.3611], ["O", "4i", 0.24, 0, 0.8814], ["O", "4i", 0.3733, 0, 0.1872], ["O", "8j", 0.112, 0.2648, 0.1089], ["O", "8j", 0.1142, 0.2621, 0.5012]], "relaxed_in": "r²SCAN+rVV10", "starting_structure": "a calculated one from the Materials Project"}, "ground_state": {"method": "r²SCAN+rVV10", "program": "our DFT code", "energy_above_hull_meV_per_atom": 0, "magnetic_order": "none"}, "notes_on_the_results": {"notes": ["Aligned by the mean electrostatic potential, HSE06's valence-band top lies 0.76 eV below r²SCAN+rVV10's, and its conduction-band bottom 0.41 eV above r²SCAN+rVV10's, whose gap is 2.42 eV with the supercell's settings. These values leave out spin–orbit coupling, which hardly changes the ground state's gap. Unless it is said below, a deep level stays put while those edges move, so its depth changes by that edge's shift.", "At a charge of −1, it has 2 P at 1.54 Å, where O had 2 P at 1.56 to 1.59 Å. At a charge of 0, with one unpaired electron and 77% of the atoms' spin on one N and one O, it has 2 P at 1.58 Å, where O had 2 P at 1.56 to 1.59 Å. At a charge of +1, with two unpaired electrons and 52% of the atoms' spin on one N, it has 2 P at 1.65 Å, where O had 2 P at 1.56 to 1.59 Å, and lies 0.3 Å off the site.", "At a charge of 0 the defect can capture an electron from the conduction-band bottom, which frees 1.89 eV. The atoms then move, by 2.0 amu^½ Å in mass-weighted distance, and give 1.12 eV to phonons, so the emission peaks at 0.78 eV. Of that relaxation, 0.34 eV is the correction for the cell's size, mostly for the ions' polarisation beyond it. The motion and its forces are only those within the cell. By the forces that set off that motion, the phonons' mean energy is 87 meV, and so the Huang–Rhys factor is 13. That makes the band 0.73 eV wide at half its height in the cold, and 0.76 eV at 300 K. The two states' parabolas cross 0.14 eV up, which is the classical barrier to capture without light. Any error in HSE06's gap passes into these energies. Stiff modes rule the phonons' mean energy, so the Huang–Rhys factor is a lower bound. The electron is taken from its band's edge, though by this method it first traps itself in this crystal, by 0.41 eV, which would lower the zero-phonon line by as much. In our tests in GaN, this method's emission peaks were 0.15 to 0.9 eV too low.", "By this method, the last hole at a charge of +1 is bound hardly more deeply, if at all, than one that traps itself in the perfect crystal, which gains 1.05 eV with its self-interaction avoided. So it may belong or pass to the host, and that charge may not be stable. Each charge's spin was chosen at a k-point that splits degenerate levels, and in PBEsol unless another came close there, so a higher one may be the true one. Only the nearest neighbours are listed, so longer bonds may be left out. In such a compound of W, HSE06's gap may be too wide as well as too narrow, and the levels' depths err with it. The edges' error also passes into the formation energies of charged states, and of those with a shallow or localised carrier."]}, "run_times": {"this_property": ["Our DFT code, r²SCAN single point (22 atoms, 48 k-points): 15 s on 4 vCPUs (AMD EPYC).", "Our DFT code, r²SCAN single point (22 atoms, 144 k-points): 9 s on 16 vCPUs (AMD EPYC).", "Our DFT code, r²SCAN single point with band energies, 2 runs (22 atoms, 48 k-points): 7 s (bands at 38 k-points) and 10 s (bands at 78 k-points) on 16 vCPUs (AMD EPYC).", "Our DFT code, HSE06 single point with band energies (22 atoms, 48 k-points, bands at 2 k-points): 2.2 min on 16 vCPUs (AMD EPYC).", "Our DFT code, r²SCAN single point with band energies (22 atoms, 100 k-points, bands at 4 k-points): 8 s on 16 vCPUs (AMD EPYC).", "Our DFT code, r²SCAN DFPT Γ-point phonons, permittivity and Born charges with their ground state (22 atoms, 72 k-points, further k-points of its own for the field's response): 71 s on 16 vCPUs (AMD EPYC).", "pydefect, finite-size charge corrections, 13 runs: 3 to 4 s each on 4 vCPUs (AMD EPYC), summing to 43 s.", "Its runs, timed or not, include those on the perfect crystal, and any on an element, but not those behind its hull of competing phases."]}}